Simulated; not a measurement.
{"film": "amorphous WO₃", "guest": "Mn", "method": "Plane-wave PAW DFT in our DFT code, at Γ, in fixed periodic cells with one added atom of the guest. Many starts were proposed by a learned potential, and r²SCAN found every structure here, with a cutoff of 330 eV, coarse grids and a held total spin. Energies are single points at those structures, with a free spin and the program's search for lower electronic states, in r²SCAN, r²SCAN+rVV10 and PBEsol at 570 eV, and in HSE06 and DD-PBE0 at 510 eV. (The cutoffs are smooth, and the program's warnings quote their upper ends, 10% higher.) Another method may prefer another site, spin or path than r²SCAN's. DD-PBE0 is PBE0 with 1/ε∞ of exact exchange, here 0.29. A full shell with a wide gap was tested for a magnetic state only in r²SCAN. There is no spin–orbit coupling, and no thermal or zero-point term. A cell's highest filled and lowest empty Kohn–Sham levels are given where they lie at the guest, shifted for its images, which can put them outside the gap.", "cells": "The film is modelled by 6 periodic cells, with no surface, which were chosen from 7 for a low energy and a wide gap. First the learned potential PET-MAD-S 1.6 quenched them from the melt at a median rate of about 70 K/ps, with springs to keep hot anions from pairing. r²SCAN, in an earlier build of our DFT code, then aged each by keeping whichever of over 100 local disturbances lowered it, and r²SCAN+rVV10 relaxed it to zero stress. The cells that are wide enough to use are open ones, with large voids and many terminal O. This record uses 2 of them.", "check_against_measurements": "We found no measured energy of solution or charge level to check these against. Ten ions' bonds in silica, two silicate glasses and As₂Se₃ were a mean of 3.7% from those in X-ray absorption, and mostly too long, which missed our mark of 3%. The measured ions have compensating charges nearby, which these lack, and six are in a glass of another composition.", "known_errors": "Cells scatter by a median 0.14 eV, and in 10 trials another seed's first search moved the stablest energy by a mean of 0.15 eV (each about 6% of a typical one), and at worst by 0.65 eV. In cells four times as large, 9 energies at charge +1 moved by a mean of 0.02 eV (about 1%), 16 at +2 by 0.10 eV (2%), and 10 at higher charges by 0.25 eV (5%), and at worst by 0.53 eV. About a tenth of charged sites have a potential that is centred away from the guest, and can be further off. VASP's r²SCAN, at the same structures, differed from 21 energies of solution by a mean of 0.04 eV (1.5%). A search twice as hard found a site over 0.1 eV lower for 16 of 81 charges, and ended that much higher for 3. Real films have rarer and deeper sites, and other defects, than a few small cells do, and their density may differ.", "film_alone": {"atoms_in_a_cell": {"O": 81, "W": 27}, "density_g_per_cm3": 5.0, "gap_at_Γ_eV": {"r²SCAN": 2.71, "r²SCAN+rVV10": 2.71, "PBEsol": 2.35, "HSE06": 3.7, "DD-PBE0": 4.81}}, "definitions": "An energy of solution is that of moving one atom from its own crystal (Mn started in its antiferromagnetic tetragonal (γ) form, which in r²SCAN and r²SCAN+rVV10 slides to bcc, relaxed in each semilocal method on a dense mesh), or from the vacuum, to the lowest site found in a cell. Any electrons go to or from the middle of that method's gap. A real contact sets another Fermi level, and each eV higher adds the charge × 1 eV, so a negative energy needn't mean that the metal dissolves. A charge is the whole cell's, and needn't be the guest's oxidation state. Its images are corrected by Kumagai and Oba's scheme. Charges from 0 to +4 were tried. A learned potential relaxed over 100 starts in a cell, in its voids and its bonds, and at each charge r²SCAN relaxed the lowest few and some others. In cell 2 r²SCAN also started from low sites found there for Cu. In cell 1 r²SCAN also started from low sites found there for Fe. The guest replaces no atom, so a slow reaction with the film could end lower. A charge has values only if r²SCAN leaves no loose electron, hole or spin in the film in at least half of the cells, though the film's own bonds may take up or give a pair of electrons. A level under 0 or over the gap lies in a band. Two of the film's atoms count as bonded up to 0.33 Å over their covalent radii's sum, unless both are Si, Ge, B or P and they share two or more N, O or C neighbours. A bond is listed as broken or made only if their distance also changes by over 0.5 Å, and a metal's contacts with metals, Si or Ge aren't listed.", "stablest_charge_at_mid-gap": {"r²SCAN": "+3", "r²SCAN+rVV10": "+3", "PBEsol": "+3", "HSE06": "+2"}, "its_mean_energy_of_solution_eV": {"from_its_crystal": {"r²SCAN": -5.07}, "from_the_free_atom": {"r²SCAN": -8.29, "r²SCAN+rVV10": -8.39, "PBEsol": -8.31, "HSE06": -8.38, "DD-PBE0": -8.52}}, "references'_moments_μB": {"the_free_atom": 5.0, "an_atom_of_its_crystal": {"r²SCAN": 3.7, "r²SCAN+rVV10": 3.7, "PBEsol": 0.9}}, "mean_charge_levels_over_the_valence_edge_eV": {"r²SCAN": {"+4/+3": 0.66}, "r²SCAN+rVV10": {"+4/+3": 0.66}, "PBEsol": {"+4/+3": 0.84, "+3/+2": 1.48}, "HSE06": {"+4/+3": 0.76, "+3/+2": 1.65}, "DD-PBE0": {"+4/+3": 1.21, "+3/+2": 2.19}}, "methods_agree_on": {"the_stablest_charge": false, "the_sign_from_its_crystal": true, "the_sign_from_the_free_atom": true}, "by_charge": {"+2": {"mean_from_its_crystal_eV": {"r²SCAN": -5.01, "r²SCAN+rVV10": -4.88, "PBEsol": -3.46}, "mean_from_the_free_atom_eV": {"r²SCAN": -8.24, "r²SCAN+rVV10": -8.33, "PBEsol": -8.01, "HSE06": -8.38, "DD-PBE0": -8.52}, "r²SCAN_lowest_sites": {"cell 1": {"from_its_crystal_eV": -4.76, "charge_correction_in_that_eV": 0.34, "film's_bonds_changed": "none", "neighbours_Å": "O 2.05, O 2.08, O 2.08, O 2.09", "guest's_Bader_charge_e": 1.63, "cell's_moment_μB": 5.0, "guest's_Hirshfeld_moment_μB": 4.61, "highest_filled_level": {"over_the_film's_valence_edge_eV": 0.58, "share_on_the_guest": 0.64}, "atoms_within_3.6_Å_of_the_guest_xyz": "O -1.33 -0.76 1.37; O 0.39 1.49 1.40; O -0.67 1.52 -1.26; O 0.69 -1.79 -0.82; W -0.85 2.18 2.45"}, "cell 2": {"from_its_crystal_eV": -5.27, "charge_correction_in_that_eV": 0.43, "film's_bonds_changed": {"broken": {"W–O": 5}, "made": {"W–O": 3}}, "neighbours_Å": "O 1.95, O 1.96, O 2.04, O 2.07", "guest's_Bader_charge_e": 1.62, "cell's_moment_μB": 5.0, "guest's_Hirshfeld_moment_μB": 4.49, "highest_filled_level": {"over_the_film's_valence_edge_eV": 1.17, "share_on_the_guest": 0.61}, "atoms_within_3.6_Å_of_the_guest_xyz": "O 1.87 -0.44 -0.27; O -1.63 1.09 -0.06; O -0.53 -0.91 1.75; O -0.43 -1.31 -1.54; W -1.95 -2.16 -1.61; O -3.09 -0.80 -0.95; W -3.32 0.81 0.43; O 2.54 0.83 2.26; O -2.01 -2.89 0.17; W 3.24 -1.50 0.04"}}}, "+3": {"mean_from_its_crystal_eV": {"r²SCAN": -5.07}, "mean_from_the_free_atom_eV": {"r²SCAN": -8.29, "r²SCAN+rVV10": -8.39, "PBEsol": -8.31, "HSE06": -8.17, "DD-PBE0": -8.31}, "r²SCAN_lowest_sites": {"cell 1": {"charge_correction_in_that_eV": 0.51, "film's_bonds_changed": {"broken": {"W–O": 11}, "made": {"W–O": 14}}, "neighbours_Å": "O 1.87, O 1.93, O 1.93, O 1.97, O 2.10", "guest's_Bader_charge_e": 1.85, "cell's_moment_μB": 4.0, "guest's_Hirshfeld_moment_μB": 3.64, "highest_filled_level": {"over_the_film's_valence_edge_eV": -0.15, "share_on_the_guest": 0.52}, "lowest_empty_level": {"over_the_film's_valence_edge_eV": 2.09, "share_on_the_guest": 0.4}, "atoms_within_3.6_Å_of_the_guest_xyz": "O 0.66 -1.72 -0.30; O -0.19 1.90 0.24; O -0.21 -0.13 -1.92; O 1.16 -0.22 1.58; O -1.69 -0.61 1.09; W 2.32 -1.61 0.73; W 0.23 -1.77 -2.52; O -0.97 1.38 2.69; W -0.45 2.84 1.73; O 3.33 -0.60 -0.16; W -1.81 -1.19 2.74"}, "cell 2": {"from_its_crystal_eV": -5.39, "charge_correction_in_that_eV": 0.69, "film's_bonds_changed": {"broken": {"W–O": 11}, "made": {"W–O": 10}}, "neighbours_Å": "O 1.84, O 1.89, O 1.91, O 1.94, O 2.16", "guest's_Bader_charge_e": 1.9, "cell's_moment_μB": 4.0, "guest's_Hirshfeld_moment_μB": 3.61, "lowest_empty_level": {"over_the_film's_valence_edge_eV": 1.81, "share_on_the_guest": 0.41}, "atoms_within_3.6_Å_of_the_guest_xyz": "O 0.68 -1.71 -0.04; O 0.57 0.27 1.78; O -0.18 0.17 -1.89; O -0.23 1.91 -0.17; O -2.07 -0.56 0.27; W -0.38 1.91 -2.22; W 1.93 0.19 2.93; W 1.60 -3.14 -0.70"}}}, "+4": {"mean_from_its_crystal_eV": {"r²SCAN": -4.37, "r²SCAN+rVV10": -4.24, "PBEsol": -3.42}, "mean_from_the_free_atom_eV": {"r²SCAN": -7.59, "r²SCAN+rVV10": -7.7, "PBEsol": -7.97, "HSE06": -7.08, "DD-PBE0": -7.11}, "r²SCAN_lowest_sites": {"cell 1": {"charge_correction_in_that_eV": 0.69, "film's_bonds_changed": {"broken": {"W–O": 12}, "made": {"W–O": 14}}, "neighbours_Å": "O 1.76, O 1.84, O 1.87, O 1.90, O 1.90", "guest's_Bader_charge_e": 1.98, "cell's_moment_μB": 3.0, "guest's_Hirshfeld_moment_μB": 2.67, "lowest_empty_level": {"over_the_film's_valence_edge_eV": 1.12, "share_on_the_guest": 0.5}, "atoms_within_3.6_Å_of_the_guest_xyz": "O -1.58 -0.45 0.63; O 0.66 -1.70 -0.29; O -0.12 -0.03 -1.86; O 0.90 -0.33 1.64; O -0.21 1.87 0.28; W 2.33 -1.52 0.76; W 0.29 -1.70 -2.50; W -1.59 -0.91 2.46; O -1.09 1.24 2.65; O 3.16 -0.34 -0.11; W -0.51 2.84 1.75"}, "cell 2": {"from_its_crystal_eV": -4.21, "charge_correction_in_that_eV": 0.91, "film's_bonds_changed": {"broken": {"W–O": 11}, "made": {"W–O": 10}}, "neighbours_Å": "O 1.80, O 1.82, O 1.84, O 1.87, O 1.90", "guest's_Bader_charge_e": 2.06, "cell's_moment_μB": 3.0, "guest's_Hirshfeld_moment_μB": 2.58, "lowest_empty_level": {"over_the_film's_valence_edge_eV": 0.24, "share_on_the_guest": 0.59}, "atoms_within_3.6_Å_of_the_guest_xyz": "O 0.82 -1.60 -0.08; O -1.73 -0.49 0.29; O -0.08 0.17 -1.84; O 0.62 0.29 1.74; O -0.10 1.89 -0.16; W -0.25 1.94 -2.22; W 2.02 0.22 2.87; W -3.32 -0.88 1.03"}}}}, "charges_with_no_value": {"0": "In r²SCAN an electron lies in the film, away from the guest, in most or all of the cells.", "+1": "In r²SCAN an electron lies in the film, away from the guest, in most or all of the cells."}, "doubts": ["Some of these results are doubtful; see the notes after them."], "notes_on_the_results": {"doubts": ["At charge +2 in cell 1, a site that was lower only by the film's own settling was passed over.", "At charge +2 in cell 2, a site that was lower only by the film's own settling was passed over.", "At charge +3 in cell 1, the film ends 2.16 eV lower in r²SCAN once the guest is taken out again, and that gain isn't counted.", "At charge +3 in cell 2, the film ends 0.69 eV lower in r²SCAN once the guest is taken out again, and that gain isn't counted.", "At charge +4 in cell 1, the film ends 1.89 eV lower in r²SCAN once the guest is taken out again, and that gain isn't counted.", "At charge +4 in cell 2, the film ends 0.69 eV lower in r²SCAN once the guest is taken out again, and that gain isn't counted."]}, "run_times": ["the guest's starting places, by geometry alone, 2 runs: 5 to 6 s each on 4 vCPUs (AMD EPYC 9755).", "relaxations with a learned potential, and not DFT, 20 runs (109 atoms): 5 to 22 s each on one shared H100.", "relaxations at each charge, in r²SCAN at the searches' cutoff, in our DFT code, 2 runs (109 atoms): 339 to 424 s each on one H100.", "relaxations at each charge, in r²SCAN at the searches' cutoff, in our DFT code, 8 runs (109 atoms): 253 to 3,031 s each on 4 vCPUs (AMD EPYC, AMD EPYC 9755).", "single points in r²SCAN, then r²SCAN+rVV10, then PBEsol, with the search for lower states, in our DFT code, 8 runs (108 to 109 atoms): 149 to 568 s each on 8 vCPUs (AMD EPYC, AMD EPYC 9755).", "single points in HSE06, then DD-PBE0, with the search for lower states, in our DFT code, 2 runs (108 atoms): 16 to 29 s each on one H200.", "relaxations of the film with the guest taken out, in r²SCAN at the searches' cutoff, in our DFT code, 7 runs (108 atoms): 82 to 1,204 s each on 4 vCPUs (AMD EPYC, AMD EPYC 9755).", "single points in r²SCAN, with the search for lower states, in our DFT code, 6 runs (108 atoms): 123 to 401 s each on 8 vCPUs (AMD EPYC 9755).", "single points in HSE06, then DD-PBE0, with the search for lower states, in our DFT code, 6 runs (109 atoms): 34 to 43 s each on one H100.", "the free atom in r²SCAN, in our DFT code (1 atoms): 28 s on 8 vCPUs (AMD EPYC).", "the free atom in r²SCAN+rVV10, in our DFT code (1 atoms): 37 s on 8 vCPUs (AMD EPYC).", "the free atom in PBEsol, in our DFT code (1 atoms): 21 s on 8 vCPUs (AMD EPYC).", "the free atom in HSE06, in our DFT code (1 atoms): 31 s on 8 vCPUs (AMD EPYC).", "the free atom in DD-PBE0, in our DFT code (1 atoms): 38 s on 8 vCPUs (AMD EPYC 9755).", "the guest's own crystal, relaxed in r²SCAN, in our DFT code (2 atoms): 22 s on 8 vCPUs (AMD EPYC).", "the guest's own crystal, relaxed in r²SCAN+rVV10, in our DFT code (2 atoms): 30 s on 8 vCPUs (AMD EPYC).", "the guest's own crystal, relaxed in PBEsol, in our DFT code (2 atoms): 14 s on 8 vCPUs (AMD EPYC)."]}